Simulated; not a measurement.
{"formula": "CrPd2Si3", "space_group": "Pmc2_1", "property": "magnetic ground state among collinear orders", "method": {"name": "r²SCAN", "program": "dft", "known_error": "On metals of V to Ni other than oxides and halides in our tests, it told rightly whether a magnet has a net moment or is an antiferromagnet in 82 of 96, made strong magnets' net moments 14% too large on average, and gave moments to 13 of 22 that have no magnetic order. Its competing phases and elements may have used any of our builds. Put on one zero, their energies agreed within 0.13 meV per atom in nine of ten, but about one magnetic run in fifty ended in another state."}, "notes": ["The moments are spins alone, and a site's is that within a sphere whose radius is about 0.4 of its atom's shortest bond.", "r²SCAN puts the magnetic metals Cr, Fe and Co too low in energy beside many of their compounds, so one that has been made can seem unstable, most of all where that element is among its competing phases.", "Plain r²SCAN's moments in the antiferromagnetic metals that we tested were about right where the measured ones are large, but 1 to 2 μB too high where those are about 2 μB or less. Plain r²SCAN also gives moments, small or large, to many metals that have no magnetic order."], "caution": "Some of these results are doubtful; see the notes after them.", "structure": {"cell": {"a": 3.334, "b": 9.035, "c": 5.449}, "sites": [["Cr", "2a", 0, 0.1086, 0], ["Pd", "2a", 0, 0.1986, 0.4993], ["Pd", "2b", 0.5, 0.4608, 0.4903], ["Si", "2a", 0, 0.3657, 0.1592], ["Si", "2b", 0.5, 0.0394, 0.3], ["Si", "2b", 0.5, 0.2754, 0.8247]], "relaxed_in": "r²SCAN", "starting_structure": "a guess, made by putting other elements into a known structure and scaling its cell"}, "values": {"magnetic_order": "antiferromagnetic", "kind_of_order_is_decided_in_this_method": true, "net_moment_μB_per_formula_unit": 0.0, "site_moments_μB": {"Cr": [0.57, -0.57]}, "list_of_orders": [{"order": "the ground state's order (spins opposed in all of the Cr–Cr pairs at 3.28 Å, all at 3.42 Å and all at 7.58 Å)", "energy_meV_per_magnetic_atom": -7.6}, {"order": "spins opposed in all of the Cr–Cr pairs at 3.28 Å, all at 3.42 Å and none at 7.58 Å", "energy_meV_per_magnetic_atom": -5.4}, {"order": "spins opposed in none of the Cr–Cr pairs at 3.28 Å, all at 3.42 Å and none at 7.58 Å", "energy_meV_per_magnetic_atom": -3.9}, {"order": "spins opposed in none of the Cr–Cr pairs at 3.28 Å, all at 3.42 Å and all at 7.58 Å (0.4 μB on Cr)", "energy_meV_per_magnetic_atom": -2.1}, {"order": "parallel spins (0.4 μB on Cr)", "energy_meV_per_magnetic_atom": 0}]}, "ground_state": {"method": "r²SCAN", "program": "dft", "energy_above_hull_meV_per_atom": 90}, "notes_on_the_results": {"notes": ["By their coarse meshes of k-points, the list's energies can be several meV off.", "Spins are opposed in all of the Cr–Cr pairs at 3.33 Å and in all at 3.36 Å. The spins form alternating (102) layers, 2.1 Å apart.", "This is the lowest state found from 16 collinear starts. The list's distances and energies, per Cr, are from rougher runs with fewer k-points, on the structure relaxed from parallel spins. With the two compared states relaxed and with the full k-points, this state lies 23 meV per Cr below parallel spins. The list leaves out further states, from −0.4 up.", "This order ends lower than in the list, after a relaxation that strains the crystal by up to 1.8% and shifts atoms by up to 0.05 Å."]}}